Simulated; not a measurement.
{"material": "amorphous Ge₂₄Sb₈Te₆₈", "nominal_atomic_percent": {"Ge": 24.0, "Sb": 8.0, "Te": 68.0}, "how_its_cells_were_made": "A learned potential (a NEP) cooled 6 melts of about 100 atoms (starting temperature 1200 K) at 0.7 to 2.1 K/ps, under 0.3 GPa, and another, PET-MAD, annealed them. VASP, in r²SCAN+rVV10 without spin, then relaxed each glass's atoms and volume at 0 K. The melts were cooled under a load, which was chosen to bring six trial glasses near their measured densities. So fast a quench leaves more disorder than a real glass has, and the composition may really crystallise or unmix.", "cell": "Number 1 of 6. One cell's values scatter about the glass's.", "atoms_in_the_cell": {"Ge": 24, "Sb": 8, "Te": 68}, "structure": {"method": "A learned potential's quench, last relaxed in r²SCAN+rVV10 by our DFT code.", "cubic_cell_side_angstrom": 15.109, "positions_angstrom": {"Ge": [[6.07, 11.21, 13.98], [9.49, 14.92, 11.06], [3.47, 9.47, 12.43], [12.48, 6.38, 14.57], [9.48, 0.3, 6.17], [9.14, 8.07, 3.96], [0.3, 11.14, 2.49], [3.02, 3.45, 3.54], [4.25, 3.51, 0.31], [10.19, 7.77, 11.46], [6.79, 9.38, 10.27], [1.86, 12.85, 7.63], [14.37, 0.49, 12.02], [2.73, 10.48, 4.61], [0.61, 13.56, 11.36], [14.73, 3.14, 4.62], [9.74, 8.59, 14.94], [8.09, 11.53, 2.04], [7.77, 1.8, 13.78], [14.83, 1.79, 8.26], [11.69, 0.47, 2.75], [1.02, 7.03, 11.7], [14.4, 10.57, 9.24], [0.29, 4.64, 14.76]], "Sb": [[2.67, 7.41, 0.6], [6.26, 9.19, 6.52], [6.95, 2.92, 7.42], [13.74, 13.26, 15.05], [13.38, 6.01, 8.0], [8.04, 2.7, 2.69], [9.37, 7.24, 7.88], [3.02, 2.77, 7.47]], "Te": [[2.53, 5.43, 13.61], [7.35, 0.7, 4.64], [1.47, 1.35, 4.8], [5.58, 11.07, 8.52], [1.03, 9.3, 13.27], [2.83, 10.75, 1.96], [13.43, 4.45, 13.07], [9.91, 13.49, 13.25], [11.74, 10.4, 2.67], [12.82, 1.56, 10.18], [6.64, 4.05, 14.26], [1.86, 10.53, 8.77], [6.67, 3.71, 10.12], [12.8, 0.66, 14.11], [0.9, 2.54, 1.02], [0.49, 5.62, 4.4], [9.73, 2.2, 8.02], [3.91, 4.01, 9.92], [4.47, 5.68, 2.02], [12.16, 8.57, 13.06], [13.75, 9.99, 0.81], [13.42, 2.77, 2.31], [14.54, 6.6, 1.14], [10.64, 2.76, 3.85], [9.62, 9.67, 9.72], [4.57, 4.32, 5.69], [14.8, 13.71, 2.54], [4.37, 11.93, 12.12], [0.47, 4.11, 9.69], [12.96, 11.49, 7.26], [9.62, 2.27, 12.0], [3.83, 1.04, 13.28], [8.17, 7.41, 13.01], [11.33, 14.37, 9.24], [0.19, 9.94, 4.77], [13.66, 11.91, 11.36], [2.88, 14.59, 9.34], [1.26, 13.05, 13.95], [3.17, 14.9, 0.55], [8.75, 13.3, 7.69], [11.7, 14.44, 5.19], [5.09, 8.66, 14.42], [8.93, 4.66, 6.22], [3.43, 7.69, 10.55], [4.77, 1.6, 2.28], [0.99, 6.09, 7.08], [3.8, 8.28, 5.45], [13.02, 3.02, 6.58], [7.28, 6.42, 4.64], [12.22, 8.06, 6.29], [6.49, 7.17, 8.56], [10.43, 12.63, 1.6], [7.59, 11.89, 4.57], [11.47, 6.9, 3.64], [0.94, 2.54, 12.02], [10.47, 5.64, 9.94], [6.12, 12.81, 0.96], [6.27, 14.94, 12.79], [9.66, 10.25, 5.43], [8.54, 11.1, 12.9], [3.42, 12.87, 5.49], [10.31, 6.04, 0.87], [4.66, 0.45, 7.38], [14.56, 13.76, 7.07], [13.86, 8.12, 9.94], [7.27, 14.38, 9.79], [8.91, 0.81, 0.8], [7.71, 8.9, 1.86]]}}, "density": {"method": "The volume that VASP's r²SCAN+rVV10 gave after the learned potential's quench.", "known_error": "It was about 4% under the measured density in 32 chalcogenide glasses and films.", "g_per_cm3": 5.49}, "thermal_conductivity": {"method": "Calculated by the harmonic theory of Allen and Feldman, in r²SCAN+rVV10 without spin, by our plane-wave PAW DFT code. That relaxed the cell's atoms again at its volume, to 0.003 eV/Å, and found its force constants by perturbation theory, at 300 eV and Γ. They were interpolated to 4×4×4 wavevectors. The long-ranged forces of the Born charges are left out in this cell, where the filled and empty levels at that k-point, which may be a defect's, lie within 0.5 eV, and the levels there are smeared by 0.05 eV. A mode's diffusivity sums its couplings to the others by the heat flux, and we gave that sum's delta function a Gaussian's standard deviation of 0.27 meV, which is four spacings of the lower half of the modes. The modes have Bose–Einstein statistics, and the structure is frozen at every temperature. Anharmonicity, the long free paths of sound waves, any electrons' heat and a film's interfaces are left out.", "known_error": "It usually reads low, and it failed its check on changes. For about 35 chalcogenide glasses and films at room temperature, it gave a median of about 0.75 of the measured value, and 0.6 to 1.15 for eight in ten. Most bulk selenides read about 0.7, as did Ge₂Sb₂Te₅, the best-measured film, while one laboratory's films and two Te-rich glasses mostly read high. It followed the changes among bulk Ge–Ga–Se glasses, but among like tellurides it did worse than assuming none. Other temperatures are unchecked, and many such glasses soften or crystallise below 600 K.", "at_300_k_w_per_m_k": 0.135, "along_x_y_and_z_at_300_k_w_per_m_k": [0.14, 0.115, 0.151], "by_temperature_w_per_m_k": {"100 K": 0.128, "150 K": 0.132, "200 K": 0.134, "250 K": 0.134, "300 K": 0.135, "400 K": 0.135, "500 K": 0.135, "600 K": 0.136}}, "notes_on_the_results": {"remarks": ["2 of the 6 melts showed Bragg peaks at first, and ended amorphous only when cooled again, faster."]}, "run_times": ["r²SCAN+rVV10 relaxation, perturbation theory and Allen–Feldman sums in our DFT code (100 atoms): 2,977 s on 16 vCPUs (AMD EPYC)."]}